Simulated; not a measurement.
{"formula": "C10H8Cl3NOS", "space_group": "P-1", "property": "band gap", "method": {"name": "HSE06, without phonons or spin–orbit coupling, but for the values that name the coupling", "program": "dft", "known_error": "In our tests on crystals of molecules or rare-gas atoms, HSE06's gap was 2 to 4.6 eV narrower than our G₀W₀'s and 3.8 narrower than one measured band gap, though 0.3 above one edge of absorption."}, "notes": ["Coordinates of k are in the reciprocal axes of the conventional cell."], "values": {"band_gap_eV": 4.39, "gap_type": "direct", "valence_top_at": "zone-boundary point k = (0, 0.5, −0.5)", "conduction_bottom_at": "zone-boundary point k = (0, 0.5, −0.5)", "least_direct_gap_eV": 4.39, "band_gap_with_spin_orbit_eV": 4.39}, "structure": {"cell": {"a": 6.143, "b": 9.407, "c": 10.396, "alpha": 102.57, "beta": 90.68, "gamma": 99.55}, "sites": [["C", "2i", 0.0538, 0.1377, 0.4267], ["C", "2i", 0.028, 0.0979, 0.8209], ["C", "2i", 0.059, 0.2806, 0.5272], ["C", "2i", 0.0722, 0.2406, 0.8987], ["C", "2i", 0.1886, 0.0457, 0.7388], ["C", "2i", 0.2767, 0.3294, 0.8979], ["C", "2i", 0.299, 0.8061, 0.6275], ["C", "2i", 0.3154, 0.72, 0.7381], ["C", "2i", 0.3946, 0.1336, 0.7376], ["C", "2i", 0.438, 0.2746, 0.8183], ["H", "2i", 0.0541, 0.7189, 0.0387], ["H", "2i", 0.1301, 0.9718, 0.177], ["H", "2i", 0.1102, 0.2654, 0.6233], ["H", "2i", 0.1773, 0.3685, 0.5007], ["H", "2i", 0.31, 0.4408, 0.9588], ["H", "2i", 0.4016, 0.6576, 0.1837], ["H", "2i", 0.4655, 0.8656, 0.6206], ["H", "2i", 0.52, 0.0947, 0.6733], ["O", "2i", 0.2034, 0.0661, 0.4186], ["N", "2i", 0.1381, 0.9031, 0.6519], ["S", "2i", 0.2174, 0.679, 0.4693], ["Cl", "2i", 0.0526, 0.6203, 0.7627], ["Cl", "2i", 0.4205, 0.843, 0.8901], ["Cl", "2i", 0.496, 0.4047, 0.3098]], "relaxed_in": "r²SCAN+rVV10", "starting_structure": "a measured one from the Crystallography Open Database"}, "ground_state": {"method": "r²SCAN+rVV10", "program": "dft", "energy_above_hull_meV_per_atom": 295, "band_gap_eV": 3.41, "magnetic_order": "none"}, "notes_on_the_results": {"notes": ["Spin–orbit coupling doesn't change the gap in r²SCAN on this structure, and so is taken not to change HSE06's.", "The remaining notes are on the crystal's structure and ground state.", "Its volume ends 7% smaller than in the measured structure from which it began. The calculation leaves out thermal and zero-point expansion."]}, "run_times": {"this_property": ["HSE06 single point with band energies (48 atoms, 12 k-points, bands at 6 k-points): 34 s on 16 vCPUs (Intel Xeon).", "r²SCAN single point, 2 runs (48 atoms): 8 s (20 k-points) and 15 s (72 k-points) on 16 vCPUs (Intel Xeon).", "r²SCAN single point with band energies, 2 runs (48 atoms, 20 k-points): 20 s (bands at 53 k-points) and 26 s (bands at 31 k-points) on 16 vCPUs (Intel Xeon).", "r²SCAN+SOC single point with band energies (48 atoms, 20 k-points, with a search for the band edges over many further k-points): 31 s on 16 vCPUs (Intel Xeon).", "Together these used 36 vCPU-minutes.", "Of these, the runs added for a study of the band edges with spin–orbit coupling (methods run: r²SCAN, r²SCAN+SOC) used 27 vCPU-minutes.", "A calculation may also rest on runs that weren't added for it."]}}